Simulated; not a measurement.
{"formula": "Y6BiSe3S2", "space_group": "C2/m", "property": "relaxed structure and formation energy", "method": {"name": "r²SCAN", "program": "dft", "known_error": "On compounds other than oxides and halides in our tests, it missed measured formation enthalpies by 0.06 eV per atom and volumes by 1.6% on average. Its competing phases and elements may have used any of our builds. Put on one zero, their energies agreed within 0.13 meV per atom in nine of ten, but about one magnetic run in fifty ended in another state."}, "notes": ["A learned potential took the relaxation's first steps, and DFT finished it. No distortion of lower symmetry was looked for, except any that an order of spins or orbitals brings, so the crystal may be unstable against one.", "The values with spin–orbit coupling rest on a further run, with no atom moved. All the others leave it out.", "The hull is built from a list of measured and predicted phases of these elements, in the same method. Most of those were relaxed by a learned potential and then loosely by DFT, which in a few left the potential's cell as it was.", "In our tests the cohesive energies of 22 transition metals missed by 0.4 eV per atom on average, and a compound carries its elements' errors in proportion.", "Without spin–orbit coupling, which lowers free atoms of Tl, Pb, Bi and Po, the cohesive energy is too high.", "The states at the Fermi level are averaged over about 0.1 eV.", "A label such as Y1 counts that element's sites, in the structure's order.", "Our list of phases has no other structure of this formula, so none was compared."], "values": {"formation_energy_eV_per_atom": -1.904, "energy_above_hull_meV_per_atom": 55, "cohesive_energy_eV_per_atom": 5.28, "band_gap_eV": 0.0, "states_at_fermi_level_per_eV_per_atom": 0.44, "unenhanced_sommerfeld_coefficient_mJ_per_K2_per_mol_of_atoms": 1.03, "density_g_per_cm3": 5.94, "volume_Å3_per_atom": 24.29, "magnetic_order": "none", "formation_energy_with_spin_orbit_eV_per_atom": -1.9, "band_gap_with_spin_orbit_eV": 0.0, "states_at_fermi_level_with_spin_orbit_per_eV_per_atom": 0.44, "dimensions_of_bonding": 3, "is_polar": false, "nearest_neighbours_Å": {"Y–S": 2.74, "Y–Se": 2.81, "Y–Bi": 3.0}, "neighbours": {"Y1": "3 S (1 at 2.74 and 2 at 2.80 Å) and 3 Se (2 at 3.00 and 1 at 3.01 Å) [YS₃Se₃ octahedron, angles 85 to 94°]", "Y2": "2 S at 2.79 Å, 3 Se (1 at 2.84 and 2 at 3.03 Å) and 1 Bi at 3.03 Å", "Y3": "1 S at 2.75 Å, 3 Se (2 at 2.81 and 1 at 2.99 Å) and 2 Bi at 3.00 Å [YSSe₃, with angles of 88, 93, 95 and 175°]", "Bi": "6 Y (4 at 3.00 and 2 at 3.03 Å) [octahedron, angles 84 to 96°]", "Se1": "6 Y (4 at 2.81 and 2 at 3.01 Å)", "Se2": "6 Y at 2.84 to 3.03 Å", "S": "6 Y at 2.74 to 2.80 Å"}, "shortest_distances_of_other_pairs_Å": {"Y–Y": 3.8}, "lowest_mixture_of_other_formulas": [{"formula": "Y2SeS", "space_group": "R-3m", "share_of_atoms": 0.583, "formation_energy_eV_per_atom": -2.153, "structure_is_from": "Alexandria"}, {"formula": "Y6Se5S", "space_group": "C2/m", "share_of_atoms": 0.25, "formation_energy_eV_per_atom": -2.061, "structure_is_from": "Alexandria"}, {"formula": "YBi", "space_group": "Fm-3m", "share_of_atoms": 0.167, "formation_energy_eV_per_atom": -1.128, "structure_is_from": "the Materials Project"}], "energy_above_that_mixture_meV_per_atom": 55}, "structure": {"cell": {"a": 17.842, "b": 4.089, "c": 8.217, "beta": 103.47}, "sites": [["Y", "4i", 0.1733, 0, 0.5728], ["Y", "4i", 0.1745, 0, 0.111], ["Y", "4i", 0.49, 0, 0.7291], ["Bi", "2a", 0, 0, 0], ["Se", "2c", 0, 0, 0.5], ["Se", "4i", 0.3378, 0, 0.1668], ["S", "4i", 0.3314, 0, 0.6614]], "relaxed_in": "r²SCAN", "before_relaxation": {"source": "a calculated one from the Alexandria database", "space_group": "C2/m", "cell": {"a": 17.902, "b": 4.098, "c": 8.257, "beta": 103.55}, "sites": [["Y", "4i", 0.172, 0, 0.5725], ["Y", "4i", 0.1751, 0, 0.113], ["Y", "4i", 0.4889, 0, 0.727], ["Bi", "2a", 0, 0, 0], ["Se", "2c", 0, 0, 0.5], ["Se", "4i", 0.3384, 0, 0.1651], ["S", "4i", 0.3302, 0, 0.66]]}}, "notes_on_the_results": {"notes": ["Through its 3 Se and 3 S, Y1 shares edges with 12 Y, and corners with 6 Y (Y–S/Se–Y 172 to 180°). Through its 3 Se and 2 S, Y2 shares edges with 8 Y, and corners with 9 Y (Y–S/Se–Y 94 to 176°). Through its 3 Se and 1 S, Y3 shares edges with 5 Y, and corners with 10 Y (Y–S/Se–Y 93 to 180°). That count leaves out Bi.", "The formation energy is relative to hcp Y (ferromagnetic in r²SCAN, unlike the real metal; the moments lower that metal by about 40 meV per Y atom), rhombohedral Bi, trigonal Se and orthorhombic S₈.", "No lower state came from starting with parallel spins."]}, "run_times": {"relaxation_and_ground_state": ["The learned potential PET-MAD, first guess at the structure, which DFT may not use (12 atoms): 12 s on 4 vCPUs (AMD EPYC).", "r²SCAN single point, 2 runs (12 atoms): 15 s (135 k-points, light settings) and 16 s (36 k-points, spin-polarised) on 4 vCPUs (AMD EPYC).", "r²SCAN single point, 3 runs (12 atoms): from 10 s (135 k-points, spin-polarised, light settings) to 11 s (288 k-points) on 16 vCPUs (AMD EPYC), summing to 32 s.", "r²SCAN relaxation (12 atoms, 135 k-points, 5 steps): 14 s on 16 vCPUs (AMD EPYC).", "r²SCAN single point with band energies (12 atoms, 160 k-points, bands at 225 k-points): 20 s on 16 vCPUs (AMD EPYC).", "r²SCAN single point with density of states (12 atoms, 80 k-points, 640-point k-mesh for the density of states): 17 s on 16 vCPUs (AMD EPYC).", "r²SCAN+SOC single point with density of states (12 atoms, 80 k-points, 640-point k-mesh for the density of states): 50 s on 16 vCPUs (AMD EPYC).", "Together these used 38 vCPU-minutes."]}}